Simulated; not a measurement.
{"formula": "Cu2ZnGeS4", "space_group": "I-4", "property": "barrier to an ion's migration", "of": {"ion": "Cu", "charge": 1, "mechanism": "interstitial", "path": "the easiest"}, "method": {"name": "HSE06 in a supercell, on paths from nudged elastic bands in the learned potential PET-MAD", "program": "The DFT code, with UPET 0.3.1 and ASE 3.30 for the paths", "known_error": "In our tests on 21 barriers of charged defects in insulators, nearly all of them vacancies, HSE06 missed the measured one by 0.16 eV on average and was too low in 17, where r²SCAN missed by 0.13 eV."}, "notes": ["The barrier is the least energy, above the lowest form of one isolated interstitial, at which the hops that were found join into an endless path. The energy to make the interstitial, its binding to other defects, and zero-point motion are left out.", "The supercell has 64 atoms and repeats every 10.6 Å, with the crystal's lattice held. The interstitial is made by adding Cu⁺, against a uniform background charge, so no polaron goes with it. The lattice is r²SCAN's, and HSE06's own could give another barrier. The potential has no notion of charge, so its own energies may be those of another charge.", "The potential's own figures, the hops' lengths and the size corrections come from structures that the learned potential PET-MAD relaxed and DFT didn't. The potential was trained on r²SCAN, and has no notion of charge.", "Each energy has its own size correction, for the strain between the defect and its periodic copies, which the potential finds in a cell of 320 atoms.", "HSE06 samples the supercell's whole zone with one special k-point.", "An element's sites are numbered in the order in which the structure lists them.", "The search follows a limited number of forms and hops, and can miss a lower path.", "Fixed settings of the search for hops, unless a run says otherwise: BFGS relaxes the defect's forms to 0.015 eV/Å or for 150 steps, whichever comes first. Each hop is first relaxed halfway along, in up to 5 of the roomiest ways past the atoms in between. Only hops that may bear on a barrier, and a few more, get a band, by one of those ways. Another way gets one only if its middle lies below that band's top, so a lower way can be missed. A band starts with 5 to 9 images between its ends, and has springs of 1 eV/Å² and the improved tangent. FIRE moves it to 0.3 eV/Å or for 25 steps, and then, with its top image climbing and looser limits for the others, to 0.04 eV/Å or for 80 steps. A band that passes a resting place is split there. A top image that hasn't settled is then moved on its own, by BFGS. A hop is given up if its ends relax to other places, if over 0.12 eV/Å is left on its top image, or if an atom jumps over 2.2 Å between images. In a larger cell BFGS relaxes each form and saddle to 0.01 eV/Å or for 110 steps, with a saddle kept from moving along its unstable mode, or along its band if none is found. It counts as lost there if its fastest atom's distance to one of its 4 nearest neighbours changes by over 0.3 Å. Any band still running 120 minutes into the search is stopped, and so is any relaxation at 180 minutes.", "Fixed settings of the denser bands in PET-MAD: up to 12 hops that still have no saddle, and may decide the easiest path or the barrier that was asked for, get such bands from two starts, and keep the lower. Those have 7 to 35 images between their ends, whatever number the run has set, and springs of 5 eV/Å². FIRE moves them whole for up to 250 steps, and only then do their top images climb, by BFGS. They are given up 220 minutes into the search, and in this potential the search's other two limits on time are 180 minutes longer than usual.", "Fixed settings of DFT's correction of a hop: it takes up to 10 quasi-Newton steps, which start from the potential's force constants and move no atom over 0.2 Å. They end once the next is predicted to change the energy by under 0.02 eV, or 0.06 after the last that is allowed, and that change is added. A saddle whose first forces reach 0.15 eV/Å (rms) is also tested by a step off it, if any step is left. HSE06 takes its own such steps after the semilocal functional's, from that one's geometry and force constants wherever it has settled the cell.", "The remaining notes are on the crystal's structure and ground state.", "r²SCAN puts Cu's and Ag's filled d levels too high, so such a compound's gap is typically 0.6 to 1.1 eV too narrow, and can close."], "caution": "Some of these results are doubtful; see the notes after them.", "values": {"barrier_eV": 0.17, "path_crosses_the_crystal": "along a, or along a like direction in a separate row", "hops_calculated_in_DFT": [{"between": "form A and form C", "atoms_move_by_Å": [1.45, 1.19], "saddle_above_the_lowest_form_eV": 0.17}], "energy_above_the_lowest_form_eV": {"form A": 0.0, "form B": 0.08, "form C": 0.16}, "neighbours_of_the_ion_that_moves_farthest": {"at_the_limiting_saddle": "2 S at 2.15 Å, 1 more S at 2.80 Å and 2 Ge at 2.83 to 3.29 Å", "nearest_other_atom_there": "Cu at 2.41 Å", "nearest_S_there_had_they_not_moved": "1.92 Å"}, "size_correction_in_the_barrier_eV": -0.03, "by_the_learned_potential_alone": {"barrier_eV": 0.16, "energies_along_the_limiting_hop_without_size_correction_eV": [0.0, 0.07, 0.13, 0.15, 0.18, 0.2, 0.17], "limiting_hop_bows_by_Å": 0.2}}, "structure": {"cell": {"a": 5.308, "c": 10.526}, "sites": [["Cu", "2a", 0, 0, 0], ["Cu", "2c", 0, 0.5, 0.25], ["Zn", "2b", 0, 0, 0.5], ["Ge", "2d", 0, 0.5, 0.75], ["S", "8g", 0.2423, 0.2501, 0.8729]], "relaxed_in": "r²SCAN", "starting_structure": "a calculated one from the Materials Cloud three-dimensional crystals database, as copied in the data set Massive Atomic Diversity"}, "ground_state": {"method": "r²SCAN", "program": "dft", "energy_above_hull_meV_per_atom": 0, "magnetic_order": "none"}, "notes_on_the_results": {"notes": ["As the potential relaxes it, without DFT, the interstitial can rest in several forms. Form A is at (0.00, 0.00, 0.25), with 4 S at 2.35 Å, 1 Zn at 2.72 Å, 2 Ge at 2.81 Å and 3 Cu at 2.63 Å. Form B, which is 0.08 eV higher, is at (0.00, 0.50, 0.01), with 4 S at 2.35 Å, 2 Zn at 2.78 Å, 1 Ge at 2.82 Å and 3 Cu at 2.55 to 2.64 Å. Form C, which is 0.13 eV higher, is a pair of Cu atoms 2.40 Å apart, in place of one on a site of Cu2. Form D, which is 0.26 eV higher, is a pair of Cu atoms 2.34 Å apart, in place of one on a site of Cu1.", "For comparison, r²SCAN by the DFT code puts the limiting saddle 0.09 eV above the same form of the interstitial, with the same correction for the cell's size, where HSE06 has 0.17. r²SCAN's forces were already small for the interstitial, which it left as the potential had relaxed it.", "On the interstitial as the potential had relaxed it, HSE06 found forces of 0.27 eV/Å (rms), and took 1 step, which moved atoms by up to 0.05 Å. On the saddle as r²SCAN had relaxed it, HSE06 found forces of 0.25 eV/Å (rms), and took 1 step, which moved atoms by up to 0.09 Å.", "Of 19 candidate hops, the potential has a finished band for 18. The search dropped 1 of the 19 beforehand, for lying over about 5 eV halfway or for sliding to another resting place. With no correction for the cell's size, it has the limiting hop's top at 0.20 eV. The lowest hops that this calculation left to the potential are one from form B to form D, in which 2 atoms move together, by 1.92 and 1.35 Å, with its top at 0.27 eV; one from form A to form D, in which 2 atoms move together, by 2.04 and 1.29 Å, at 0.29 eV; one from form A to form D, in which 2 atoms move together, by 2.15 and 1.35 Å, at 0.29 eV.", "HSE06's barrier was sought only for the easiest path. In the semilocal functional, the easiest path takes 0.09 eV, and joining hops into one network in all three directions takes 0.25 eV, by a calculation that rests partly on structures which only the potential relaxed.", "In the supercell the potential has 0.20 eV for the saddle that limits its own easiest path, and on the same structures, with no atom moved, a second potential, PET-OMat, has 0.16 eV."]}, "run_times": {"this_property": ["HSE06 single point, 10 runs: from 10 s (8 atoms, 32 k-points) to 91 s (65 atoms, 1 k-point, charged cell) on 16 vCPUs (AMD EPYC), summing to 9.6 min.", "r²SCAN single point, 7 runs: from 7 s (8 atoms, 32 k-points) to 33 s (65 atoms, 1 k-point, charged cell) on 4 vCPUs (AMD EPYC), summing to 3.0 min.", "The learned potential PET-MAD, relaxations and nudged elastic bands for an interstitial's hops, then single points of the smaller cell in PET-OMat (65 atoms, at least 18 paths, minima and saddles relaxed again with 321 atoms): 13 min on 16 vCPUs (AMD EPYC).", "The learned potential PET-MAD, finite-difference Hessian to precondition DFT's steps, 4 runs (65 atoms): 39 to 46 s each on 4 vCPUs, summing to 2.9 min.", "Together these used 6.6 vCPU-hours."]}}